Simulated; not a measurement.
{"material": "amorphous SiO₂/largely crystalline HfO₂ with an oxide layer of W, at 10.9×10¹⁴ cations/cm²", "family": "thinner and thicker dipole layers between amorphous silica and largely crystalline hafnia", "design": {"dopant": "W", "codopant": null, "share": 50, "cations": 12}, "added_cations_1e14_per_cm2": {"W": 10.88}, "method": "Learned potentials made this structure. NEP89 quenched the two films, and PET-MAD relaxed them, and then, with every mass set to 25 u, melted the middle of the stack at 5000 K, held it at 3200 K for 4.5 ps, cooled it to 1400 K in 9 ps and then to 100 K, and relaxed it. r²SCAN at 500 eV (PAW, Γ point, dipole correction) then relaxed it for up to 12 steps, towards 0.12 eV/Å. Atoms tagged 0 stayed where the potentials put them, and those tagged 2 moved as one body. The undoped stacks' and crystalline oxides' values were calculated beforehand in the DFT code, with the same PAW files. A threshold shift is the vacuum step of a blank, which is the same stack with a layer of HfO₂, less this stack's. Each film's order is measured by the strongest Bragg peak of its outermost 12 cations, which is 1 in a perfect crystal. With only that many atoms, even a glass has a sizeable peak by chance. They are mostly atoms that are held during the melt, so either film can be less ordered nearer the layer. A cell counts only if a chain of bonds to oxygen joins the silica to the hafnia. By our own rule, a bond is within 1.25 times the sum of two covalent radii, or 3.1 Å for Ag, Cd, Hg, Tl, Pb, Bi and Po. This test wasn't applied to the blank's cells, or to those of the check against measurements. The blank's layer has as many cations as this one. What HSE06 adds to the blank is taken from a blank with eight.", "check_against_measurements": "At this dose the method failed its check. With La, Al and Y, mean shifts from the blank were 0.37 V off, where predicting no shift gives 0.29, though the three came out in the measured order. From the stack with no layer, which wasn't the check's zero, they were 0.20 V off. The measured values were interpolated or scaled from other doses, and the other elements and quantities are unchecked at this one. No measured shift was compared for W.", "limits": "There is no silicon channel, gate metal or fixed charge, and the layer was put at the interface by hand. The potentials have no explicit long-range electrostatics. PET-MAD's energies favour large dipoles more than r²SCAN's do, so it probably exaggerates differences between layers. The slab's free faces can set its gap. The melt's height is fixed by an assumed volume for each oxide, which the added thickness mostly repeats.", "zero_of_the_shifts": "The blank only adds HfO₂ to HfO₂, which should shift nothing, yet its vacuum step lies 0.41 ± 0.05 V from that of the stack with no layer, for an unknown cause. So the zero of these shifts is unsure by about that much, and those from the blank were mostly more negative than the measured ones. This layer's mean shift is negative from the blank and positive from the stack with no layer, so the calculation doesn't show which way it moves a threshold.", "threshold_shift_of_all_cells_V": {"mean": -0.392, "standard_error": 0.086, "cells": 108, "mean_from_the_stack_with_no_layer": 0.01}, "r2SCAN": {"vacuum_step_hafnia_less_silica_eV": -1.06, "slab_gap_eV": 2.211, "highest_filled_state_shares": {"Si": 0.0, "O": 0.95, "Hf": 0.04, "W": 0.01}, "lowest_empty_state_shares": {"Si": 0.0, "O": 0.41, "Hf": 0.01, "W": 0.58}, "threshold_shift_V": -0.783, "largest_force_left_eV_per_angstrom": 0.116, "dopants": {"W": {"effective_coordination_number": 4.4, "oxygen_bond_angstrom": 1.829, "share_of_its_oxygens_on_Si": 0.18, "share_of_its_oxygens_on_Hf": 0.43}}, "strongest_Bragg_peak_of_the_outermost": {"Hf": 1.0, "Si": 0.5}, "fewest_bonds_to_cut_to_part_the_films": 6, "Si_O_Si_bridges": 43, "oxygens_on_one_Si": 10, "O_O_bonds": 0}, "structure_from_the_learned_potentials": {"cell_angstrom": [10.5, 10.5, 33.0], "elements": "Si O O O O Si O Si O O O O O O O O Si O O O O Si Si O Si Si Si Si O O O O O O O O O Si O O O Si Si O O O Si O Si Si Si Si O O Si O O O O O O O Si Si O O Si Si O Si O O Hf O O O Hf O O Hf O Hf Hf Hf O O O Hf Hf Hf O O O O O O O O O O O Hf O Hf Hf O O O Hf Hf O Hf O Hf O O O O O Hf Hf O O O O O Hf O O O O Hf Hf O Hf O O O O O O O Hf Hf W O O O O O O O O O O O W W O O W O W O W O O O O O O O W W O O O O O O W W O O O O W O W O O O", "tags": "111110011001101000000000011101110111111111001001100110110110101100000001212111111121211212121212122122221121111111212222212221112212211122221222111111111111111111111111111111111111111111111111", "positions_angstrom": [[1.456, 7.836, 12.289], [4.859, 4.723, 13.687], [9.077, 8.181, 15.299], [2.071, 6.342, 12.296], [4.064, 0.044, 10.458], [8.188, 0.898, 6.885], [1.486, 5.811, 5.236], [2.647, 10.428, 11.211], [0.376, 7.859, 11.094], [5.612, 6.841, 7.233], [10.018, 4.666, 8.496], [7.232, 0.377, 13.298], [2.786, 3.857, 11.536], [2.063, 1.444, 7.856], [8.781, 9.018, 10.342], [3.98, 1.221, 5.908], [5.26, 0.381, 6.478], [0.76, 6.857, 7.552], [5.217, 0.581, 8.079], [10.128, 4.132, 5.989], [8.543, 2.496, 7.212], [6.962, 6.324, 8.031], [1.515, 7.2, 6.146], [6.756, 0.891, 6.073], [4.861, 9.972, 9.187], [2.652, 5.405, 11.113], [9.719, 2.41, 10.746], [8.751, 0.914, 13.17], [9.312, 0.175, 5.911], [2.432, 1.236, 12.134], [8.848, 6.258, 10.746], [6.784, 4.994, 11.917], [3.102, 7.544, 6.359], [6.192, 1.63, 15.408], [4.907, 10.044, 14.22], [2.523, 9.04, 12.036], [6.264, 9.467, 9.775], [1.834, 3.58, 15.461], [1.535, 10.387, 10.052], [10.356, 1.73, 9.386], [6.785, 5.414, 9.386], [5.878, 0.802, 14.054], [1.259, 4.335, 5.95], [4.125, 8.691, 8.494], [1.758, 5.611, 9.774], [7.865, 5.227, 7.166], [2.407, 1.551, 6.226], [8.802, 8.016, 12.727], [9.268, 7.748, 11.2], [0.943, 5.465, 8.373], [9.067, 4.085, 7.245], [7.712, 9.166, 9.168], [9.749, 10.274, 13.738], [0.387, 9.993, 7.775], [9.72, 8.662, 13.891], [0.693, 8.053, 13.692], [1.448, 0.438, 5.53], [8.983, 1.248, 11.609], [8.602, 3.599, 10.502], [7.754, 7.709, 8.464], [0.432, 2.92, 11.704], [8.077, 10.421, 8.23], [7.798, 5.03, 10.627], [1.916, 2.753, 12.343], [0.643, 8.482, 5.593], [5.111, 9.277, 6.154], [0.287, 9.986, 6.152], [4.492, 8.036, 7.037], [2.027, 2.975, 5.492], [0.948, 0.635, 8.777], [1.867, 4.512, 7.453], [2.037, 3.079, 13.936], [8.382, 9.621, 26.225], [0.953, 4.327, 22.151], [4.501, 9.614, 27.711], [5.877, 2.519, 23.382], [9.87, 1.007, 23.554], [0.474, 9.761, 24.087], [8.325, 2.791, 19.928], [2.1, 5.962, 22.51], [6.562, 7.966, 22.51], [4.841, 7.949, 23.707], [0.547, 0.86, 27.322], [4.027, 5.356, 17.145], [7.267, 0.872, 25.942], [4.126, 7.151, 21.612], [8.175, 1.042, 22.191], [5.799, 0.867, 27.336], [7.417, 6.112, 22.608], [3.139, 6.105, 26.231], [3.506, 9.524, 24.125], [1.692, 9.607, 27.75], [5.953, 9.689, 24.027], [4.501, 6.109, 27.713], [8.481, 9.789, 23.942], [1.694, 6.104, 27.75], [1.747, 7.96, 22.85], [6.946, 6.121, 27.764], [1.696, 2.606, 27.749], [0.692, 6.063, 24.034], [4.551, 4.364, 25.748], [0.549, 7.858, 27.327], [4.547, 0.862, 25.75], [0.548, 4.357, 27.325], [4.366, 0.788, 20.337], [2.528, 8.889, 15.127], [4.504, 2.616, 27.705], [8.62, 4.431, 22.085], [1.945, 2.469, 22.425], [4.809, 4.302, 23.641], [2.862, 2.474, 20.331], [4.664, 0.731, 23.661], [7.565, 6.573, 20.554], [9.977, 4.319, 23.664], [9.794, 0.872, 25.738], [5.88, 6.044, 23.942], [9.799, 7.866, 25.743], [4.552, 7.857, 25.753], [9.752, 9.621, 27.696], [5.798, 4.367, 27.338], [8.384, 6.12, 26.231], [3.407, 6.075, 24.066], [7.269, 7.869, 25.945], [6.947, 2.618, 27.758], [6.944, 9.618, 27.755], [3.401, 0.939, 22.113], [7.353, 2.86, 21.945], [5.619, 2.43, 20.483], [2.021, 0.857, 25.934], [9.753, 6.115, 27.704], [8.591, 2.712, 24.016], [8.382, 2.621, 26.227], [3.137, 9.608, 26.232], [8.568, 5.881, 24.189], [4.487, 4.012, 20.28], [9.682, 4.803, 13.298], [9.796, 4.369, 25.742], [2.025, 7.856, 25.941], [7.269, 4.374, 25.947], [2.021, 4.357, 25.936], [3.382, 2.644, 24.074], [9.755, 2.617, 27.698], [5.8, 7.864, 27.34], [3.137, 2.609, 26.227], [5.593, 3.391, 14.652], [5.612, 5.277, 19.04], [3.77, 1.212, 18.396], [7.724, 8.025, 18.161], [4.347, 6.991, 16.02], [0.644, 2.619, 24.035], [5.493, 7.859, 19.117], [1.734, 6.918, 20.582], [7.252, 4.005, 14.562], [2.549, 4.934, 15.905], [3.498, 4.394, 22.011], [8.574, 5.309, 18.549], [2.248, 2.175, 18.424], [7.355, 9.768, 22.409], [9.515, 7.687, 22.604], [6.661, 8.704, 16.035], [6.005, 9.099, 17.85], [4.947, 3.757, 16.282], [4.164, 8.521, 15.069], [6.332, 7.561, 11.572], [7.093, 6.433, 18.888], [3.316, 4.092, 18.585], [6.13, 0.05, 18.796], [9.047, 2.252, 14.063], [5.103, 2.086, 13.326], [3.311, 6.821, 18.491], [6.588, 6.133, 16.896], [3.303, 9.428, 19.976], [9.203, 3.564, 18.598], [3.273, 7.654, 20.071], [4.49, 9.389, 16.928], [8.811, 5.63, 15.706], [6.055, 4.61, 21.849], [8.155, 9.217, 21.008], [8.656, 2.935, 17.078], [0.485, 3.46, 18.719], [9.189, 4.021, 14.709], [7.584, 7.054, 15.607], [4.441, 7.475, 13.487], [1.116, 0.946, 18.722], [0.538, 1.206, 21.973], [6.814, 6.674, 14.116], [0.224, 8.004, 23.804], [2.179, 2.431, 16.562], [5.471, 6.336, 12.359], [5.742, 0.074, 21.735], [4.213, 5.946, 11.048], [0.232, 3.776, 15.654]]}, "structure_after_r2SCAN": {"cell_angstrom": [10.5, 10.5, 33.0], "elements": "Si O O O O Si O Si O O O O O O O O Si O O O O Si Si O Si Si Si Si O O O O O O O O O Si O O O Si Si O O O Si O Si Si Si Si O O Si O O O O O O O Si Si O O Si Si O Si O O Hf O O O Hf O O Hf O Hf Hf Hf O O O Hf Hf Hf O O O O O O O O O O O Hf O Hf Hf O O O Hf Hf O Hf O Hf O O O O O Hf Hf O O O O O Hf O O O O Hf Hf O Hf O O O O O O O Hf Hf W O O O O O O O O O O O W W O O W O W O W O O O O O O O W W O O O O O O W W O O O O W O W O O O", "tags": "111110011001101000000000011101110111111111001001100110110110101100000001212111111121211212121212122122221121111111212222212221112212211122221222111111111111111111111111111111111111111111111111", "positions_angstrom": [[1.434, 7.81, 12.297], [4.83, 4.627, 13.636], [9.017, 8.109, 15.291], [2.041, 6.311, 12.303], [4.055, 0.024, 10.461], [8.188, 0.898, 6.885], [1.486, 5.811, 5.236], [2.635, 10.399, 11.208], [0.359, 7.835, 11.1], [5.612, 6.841, 7.233], [10.018, 4.666, 8.496], [7.182, 0.304, 13.245], [2.747, 3.828, 11.519], [2.063, 1.444, 7.856], [8.768, 8.997, 10.351], [3.98, 1.221, 5.908], [5.26, 0.381, 6.478], [0.76, 6.857, 7.552], [5.217, 0.581, 8.079], [10.128, 4.132, 5.989], [8.543, 2.496, 7.212], [6.962, 6.324, 8.031], [1.515, 7.2, 6.146], [6.756, 0.891, 6.073], [4.861, 9.972, 9.187], [2.633, 5.383, 11.12], [9.687, 2.378, 10.733], [8.7, 0.85, 13.139], [9.312, 0.175, 5.911], [2.407, 1.206, 12.126], [8.837, 6.229, 10.726], [6.771, 4.961, 11.907], [3.102, 7.544, 6.359], [6.193, 1.554, 15.373], [4.909, 9.925, 14.282], [2.503, 9.012, 12.039], [6.26, 9.459, 9.778], [1.756, 3.486, 15.447], [1.532, 10.369, 10.041], [10.342, 1.715, 9.373], [6.773, 5.41, 9.38], [5.843, 0.702, 14.048], [1.259, 4.335, 5.95], [4.125, 8.691, 8.494], [1.757, 5.612, 9.773], [7.865, 5.227, 7.166], [2.407, 1.551, 6.226], [8.776, 7.945, 12.72], [9.252, 7.715, 11.191], [0.943, 5.465, 8.373], [9.067, 4.085, 7.245], [7.71, 9.166, 9.169], [9.693, 10.21, 13.717], [0.387, 9.993, 7.775], [9.675, 8.6, 13.893], [0.66, 8.015, 13.698], [1.448, 0.438, 5.53], [8.953, 1.207, 11.584], [8.578, 3.572, 10.479], [7.754, 7.709, 8.464], [0.397, 2.882, 11.691], [8.077, 10.421, 8.23], [7.78, 5.006, 10.617], [1.881, 2.72, 12.321], [0.643, 8.482, 5.593], [5.111, 9.277, 6.154], [0.287, 9.986, 6.152], [4.492, 8.036, 7.037], [2.027, 2.975, 5.492], [0.948, 0.635, 8.777], [1.867, 4.512, 7.453], [1.974, 3.034, 13.911], [8.029, 9.321, 26.198], [0.645, 4.039, 22.124], [4.148, 9.314, 27.684], [5.55, 2.247, 23.347], [9.556, 0.697, 23.528], [0.159, 9.47, 24.098], [8.147, 2.539, 19.911], [1.774, 5.684, 22.472], [6.267, 7.692, 22.511], [4.536, 7.688, 23.711], [0.194, 0.559, 27.295], [3.953, 5.199, 17.169], [6.914, 0.572, 25.915], [3.839, 6.917, 21.587], [7.87, 0.747, 22.155], [5.446, 0.567, 27.309], [7.101, 5.832, 22.599], [2.786, 5.805, 26.204], [3.184, 9.235, 24.078], [1.34, 9.307, 27.723], [5.634, 9.426, 24.009], [4.149, 5.808, 27.686], [8.154, 9.487, 23.9], [1.341, 5.804, 27.723], [1.431, 7.668, 22.841], [6.594, 5.82, 27.737], [1.344, 2.306, 27.722], [0.369, 5.774, 24.004], [4.199, 4.064, 25.721], [0.197, 7.557, 27.3], [4.195, 0.562, 25.723], [0.196, 4.057, 27.298], [4.087, 0.553, 20.319], [2.486, 8.825, 15.146], [4.152, 2.316, 27.678], [8.32, 4.158, 22.068], [1.615, 2.179, 22.387], [4.476, 4.034, 23.618], [2.602, 2.235, 20.273], [4.336, 0.461, 23.642], [7.354, 6.342, 20.567], [9.661, 4.032, 23.643], [9.442, 0.571, 25.711], [5.549, 5.765, 23.922], [9.446, 7.566, 25.716], [4.199, 7.556, 25.726], [9.399, 9.32, 27.669], [5.445, 4.067, 27.311], [8.032, 5.82, 26.204], [3.066, 5.763, 24.031], [6.917, 7.568, 25.918], [6.594, 2.318, 27.731], [6.591, 9.318, 27.728], [3.096, 0.686, 22.07], [7.075, 2.571, 21.951], [5.36, 2.173, 20.481], [1.668, 0.557, 25.907], [9.4, 5.815, 27.677], [8.263, 2.42, 23.965], [8.03, 2.321, 26.2], [2.785, 9.308, 26.206], [8.254, 5.602, 24.165], [4.291, 3.788, 20.264], [9.605, 4.726, 13.275], [9.443, 4.069, 25.715], [1.672, 7.556, 25.914], [6.916, 4.074, 25.92], [1.668, 4.056, 25.909], [3.044, 2.363, 24.038], [9.402, 2.317, 27.671], [5.447, 7.564, 27.313], [2.784, 2.308, 26.2], [5.531, 3.294, 14.623], [5.495, 5.044, 19.007], [3.596, 0.995, 18.355], [7.639, 7.826, 18.197], [4.224, 6.891, 16.082], [0.319, 2.315, 23.997], [5.361, 7.653, 19.063], [1.407, 6.707, 20.546], [7.192, 3.936, 14.581], [2.5, 4.82, 15.893], [3.209, 4.151, 21.951], [8.45, 5.094, 18.573], [2.08, 1.966, 18.359], [7.037, 9.48, 22.358], [9.215, 7.426, 22.572], [6.602, 8.556, 16.064], [5.934, 8.936, 17.899], [4.885, 3.636, 16.248], [4.114, 8.414, 15.116], [6.29, 7.534, 11.588], [6.969, 6.222, 18.88], [3.201, 3.873, 18.53], [6.01, -0.145, 18.886], [8.992, 2.177, 14.047], [5.041, 1.968, 13.318], [3.157, 6.574, 18.552], [6.51, 5.997, 16.864], [3.034, 9.216, 19.941], [9.059, 3.333, 18.619], [2.953, 7.438, 20.09], [4.448, 9.289, 16.946], [8.788, 5.538, 15.728], [5.768, 4.351, 21.825], [7.814, 8.956, 20.935], [8.567, 2.727, 17.078], [0.346, 3.254, 18.758], [9.124, 3.944, 14.691], [7.546, 6.946, 15.616], [4.396, 7.377, 13.519], [0.918, 0.731, 18.509], [0.235, 0.882, 21.95], [6.776, 6.593, 14.111], [-0.097, 7.716, 23.794], [2.071, 2.297, 16.501], [5.455, 6.293, 12.379], [5.42, -0.219, 21.713], [4.196, 5.913, 11.059], [0.16, 3.711, 15.642]]}, "notes_on_the_results": {"note": "This is one small cell. Its step scatters from cell to cell by 0.6 to 1.2 V, depending on the layer, so only the mean of many is a prediction. A state's shares are as the DFT code divides it among the atoms, and another division would give other shares. In 25 of the 108 cells in the mean, cutting 3 bonds or fewer would part the two films. The other 83 have a mean shift of −0.36 ± 0.10 V."}, "run_times": ["melt and quench of 2 cells with the learned potential PET-MAD, 64 runs (192 atoms): 2,823 to 6,207 s each on 4 vCPUs (AMD EPYC, Intel Xeon).", "r²SCAN relaxation, 128 runs (192 atoms): 179 to 1,510 s each on 16 vCPUs (AMD EPYC, Intel Xeon).", "HSE06 single point, 4 runs (192 atoms): 663 to 1,367 s each on 16 vCPUs (AMD EPYC, Intel Xeon)."]}